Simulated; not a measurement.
{"formula": "Na2Li2CeO4", "space_group": "C2/m", "property": "band gap", "method": {"name": "HSE06, without phonons or spin–orbit coupling, but for the values that name the coupling", "program": "dft", "known_error": "In our three tests on gaps that end in an empty f level, HSE06 without spin–orbit coupling lay 0 to 1.1 eV above the measured optical gap."}, "notes": ["Coordinates of k are in the reciprocal axes of the conventional cell."], "values": {"band_gap_eV": 4.33, "gap_type": "indirect", "valence_top_at": "Γ", "conduction_bottom_at": "zone-boundary point k = (1, 0, −0.5)", "least_direct_gap_eV": 4.37, "least_direct_gap_at": "Γ", "band_gap_with_spin_orbit_eV": 4.28}, "structure": {"cell": {"a": 11.069, "b": 3.438, "c": 7.977, "beta": 127.68}, "sites": [["Na", "4i", 0.1732, 0, 0.7785], ["Li", "4i", 0.3431, 0, 0.6148], ["Ce", "2a", 0, 0, 0], ["O", "4i", 0.2218, 0, 0.3143], ["O", "4i", 0.4362, 0, 0.1234]], "relaxed_in": "r²SCAN", "starting_structure": "a calculated one from the Alexandria database"}, "ground_state": {"method": "r²SCAN", "program": "dft", "energy_above_hull_meV_per_atom": 36, "band_gap_eV": 2.6, "magnetic_order": "none"}, "notes_on_the_results": {"notes": ["The gap with spin–orbit coupling is HSE06's, less the 0.05 eV that the coupling takes from the gap in r²SCAN on this structure."]}, "run_times": {"this_property": ["HSE06 single point with band energies (9 atoms, 81 k-points, bands at 7 k-points): 59 s on 16 vCPUs (Intel Xeon).", "r²SCAN+SOC single point with band energies (9 atoms, 81 k-points, with a search for the band edges over many further k-points): 5 s on 16 vCPUs (Intel Xeon).", "Together these used 17 vCPU-minutes.", "Of these, the runs added for a study of the band edges with spin–orbit coupling (methods run: r²SCAN+SOC) used 80 vCPU-seconds.", "A calculation may also rest on runs that weren't added for it."]}}